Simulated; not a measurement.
{"formula": "K2Mg(CO3)2", "space_group": "R-3m", "property": "the elastic constants, and the bulk, shear and Young's moduli", "method": {"name": "small strains, starting from the crystal as relaxed in rVV10", "program": "VASP 6.6.1", "run_in": "rVV10", "as_run": ["VASP strained the relaxed crystal, in rVV10."], "by_quantity": ["bulk modulus: rVV10, Hill's mean"], "in_general": "The cell is strained slightly along each independent direction, its atoms are relaxed, and the elastic constants are read from the stresses, in the ground state's own method and magnetic order. The moduli are Hill's means for a dense polycrystal at 0 K. They say how a perfect crystal gives at first, and nothing of when it yields or breaks. Our DFT code, VASP or ABINIT gives the forces and stresses, and our own scripts fit the constants to them. Outside our DFT code they also relax the atoms, and they correct VASP's stress for its cutoff."}, "notes": ["VASP strained the relaxed crystal, in rVV10."], "caution": "Some of these results are doubtful; see the notes after them.", "structure": {"cell": {"a": 5.185, "c": 17.16}, "sites": [["K", "6c", 0, 0, 0.2098], ["Mg", "3a", 0, 0, 0], ["C", "6c", 0, 0, 0.4047], ["O", "18h", 0.1449, 0.8551, 0.5939]], "relaxed_in": "rVV10", "starting_structure": "a calculated one from the Materials Project"}, "values": {"bulk_modulus_in_GPa": 66, "shear_modulus_in_GPa": 27, "Young's_modulus_in_GPa": 71}, "notes_on_the_results": {"notes": ["Elastic constants in GPa (atoms relaxed under strains of about 1%, x along a and y in the plane of a and b): C₁₁ = 176, C₁₂ = 57.6, C₁₃ = 33.8, C₃₃ = 66.8, C₄₄ = 9.7, C₁₄ = −0.2.", "A polycrystal, by Hill's mean: bulk modulus 65.9 GPa, shear modulus 26.8 GPa, Young's modulus 70.8 GPa, Poisson's ratio 0.32. The crystal is so anisotropic that the mean is only a rough guide, since Reuss's and Voigt's bounds put the shear modulus between 18.3 and 35.4 GPa."]}, "run_times": {"this_calculation": ["The learned potential PET-OMat, finite-difference Hessian to precondition DFT's relaxation, 5 runs (11 atoms): 11 to 14 s each on 4 vCPUs (AMD EPYC), summing to 66 s.", "VASP, rVV10 relaxation in a fixed cell for the elastic constants, 5 runs (11 atoms, 196 k-points): from 2.0 min (2 steps) to 4.5 min (4 steps) on 16 vCPUs, summing to 17 min.", "Together these used 4.7 vCPU-hours."]}}